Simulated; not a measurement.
{"material": "amorphous Mg₀.₆Ti₀.₄O₁.₄ on 4H-SiC", "family": "amorphous insulators on GaN and silicon carbide", "design": {"channel": "4H-SiC", "host": "Mg", "guest": "Ti", "share": 0.4, "nitrogen": 0}, "what": "one periodic stack of partly crystallised Mg₀.₆Ti₀.₄O₁.₄ and 4H-SiC(0001), with two interfaces", "formula": "Mg27Ti18C120H24O75Si120", "method": "Quenched from the melt with the learned potential PET-MAD, and partly relaxed in r²SCAN with the channel's inner planes held. The barriers use this stack's line-up, HSE06 edges for the channel, and dielectric-dependent PBE0 edges for the vibrating glass. The channel is two mirrored halves, whose backs are capped with hydrogen and face each other across a gap.", "check_against_measurements": {"summary": "Barriers for holes were compared with 18 photoemission values from three groups, mostly of simple oxides on GaN. A change of insulator within one group's values was 0.63 eV off, against 1.03 eV for predicting no change, but among the metal oxides alone it was hardly better than predicting no change. Barriers for electrons failed the same check (1.6 eV off, no better than no change), and oxynitrides, the interface's own dipole and the other properties are unchecked.", "properties": {"barrier for holes": {"bar": "missed, with an error in a change of 0.63 eV, where 0.5 was allowed and predicting no change gives 1.03", "least_change_taken_as_resolved": "0.65 eV"}}, "failed": {"barrier for electrons": "an error in a change of 1.63 eV, against a bar of 0.50 and 1.60 for predicting no change"}}, "known_limit": "Against 12 measured cases on GaN and SiC, ten of this method's conduction edges were within about 0.8 eV, as often high as low. MgO's was about 3 eV too low, and that of an oxide of Al and Ti 1.5 eV too high. So a change in the barrier for electrons between insulators was no better than predicting none.", "caveats": ["By our own rule, a cell is partly crystallised if its cations' strongest Bragg peak is over half a perfect crystal's. Glassy ones have 0.15 to 0.4 of it, and some lie between.", "The hybrid's gaps of these glasses can miss those of real films by about 2 eV either way. Silica's is 9.9 eV against a measured 8.9 (Afanas'ev and Stesmans, 2000), and MgO's barriers on GaN are 2.3 eV for holes and 0.1 for electrons, against a measured 1.2 and 2.8 (Supardan and colleagues, 2019)."], "why_null": "On GaN, this method put the conduction edge about 3 eV too low for MgO, and 1.5 eV too high for an oxide of Al and Ti, so it gives no barrier for electrons for insulators like those.", "quench_ps": 13.8, "partly_crystallised": true, "strongest_bragg_peak_of_the_cations": 0.563, "barriers_ev": {"electrons": null, "holes": 2.647}, "r2scan_gap_at_one_k_point_ev": 1.334, "largest_force_left_ev_angstrom": 0.115, "structure_from_learned_potential": {"lattice_angstrom": [[9.228, 5.328, 0.0], [-9.228, 5.328, 0.0], [0.0, 0.0, 45.156]], "sites_fractional": [["Si", 0.0017, 0.4987, 0.607], ["Si", 0.1672, 0.8345, 0.608], ["Si", 0.0008, 0.0023, 0.6072], ["Si", 0.1666, 0.3328, 0.6069], ["Si", 0.3349, 0.6665, 0.6071], ["Si", 0.3376, 0.1715, 0.6068], ["Si", 0.5015, 0.5019, 0.6061], ["Si", 0.6663, 0.834, 0.6053], ["Si", 0.5023, 0.0006, 0.6079], ["Si", 0.6684, 0.3352, 0.6069], ["Si", 0.8316, 0.6677, 0.6066], ["Si", 0.834, 0.1679, 0.607], ["C", 0.1672, 0.6673, 0.5938], ["C", 0.335, 0.0018, 0.5941], ["C", 0.1688, 0.1679, 0.5931], ["C", 0.3332, 0.4988, 0.5929], ["C", 0.4998, 0.8342, 0.5927], ["C", 0.5034, 0.3362, 0.5927], ["C", 0.6663, 0.6676, 0.5921], ["C", 0.8335, 0.0013, 0.5927], ["C", 0.6675, 0.1684, 0.5933], ["C", 0.8355, 0.5014, 0.5934], ["C", 0.0002, 0.8343, 0.5937], ["C", 0.0012, 0.3331, 0.5929], ["Si", 0.1666, 0.6668, 0.5516], ["Si", 0.3335, 0.0001, 0.5517], ["Si", 0.167, 0.1669, 0.5512], ["Si", 0.3331, 0.4996, 0.5511], ["Si", 0.4998, 0.8336, 0.5511], ["Si", 0.5005, 0.3337, 0.551], ["Si", 0.6665, 0.6668, 0.5507], ["Si", 0.8333, 0.0004, 0.5511], ["Si", 0.6666, 0.1669, 0.5514], ["Si", 0.8337, 0.5001, 0.5513], ["Si", 0.0001, 0.8335, 0.5515], ["Si", 0.0002, 0.3332, 0.5511], ["C", 0.1667, 0.5, 0.5373], ["C", 0.3333, 0.8333, 0.5373], ["C", 0.1667, 1.0, 0.5373], ["C", 0.3333, 0.3333, 0.5373], ["C", 0.5, 0.6667, 0.5373], ["C", 0.5, 0.1667, 0.5373], ["C", 0.6667, 0.5, 0.5373], ["C", 0.8333, 0.8333, 0.5373], ["C", 0.6667, 1.0, 0.5373], ["C", 0.8333, 0.3333, 0.5373], ["C", 0.0, 0.6667, 0.5373], ["C", 0.0, 0.1667, 0.5373], ["Si", 0.1667, 0.5, 0.4954], ["Si", 0.3333, 0.8333, 0.4954], ["Si", 0.1667, 1.0, 0.4954], ["Si", 0.3333, 0.3333, 0.4954], ["Si", 0.5, 0.6667, 0.4954], ["Si", 0.5, 0.1667, 0.4954], ["Si", 0.6667, 0.5, 0.4954], ["Si", 0.8333, 0.8333, 0.4954], ["Si", 0.6667, 1.0, 0.4954], ["Si", 0.8333, 0.3333, 0.4954], ["Si", 0.0, 0.6667, 0.4954], ["Si", 0.0, 0.1667, 0.4954], ["C", 0.1667, 0.6667, 0.4814], ["C", 0.3333, 0.0, 0.4814], ["C", 0.1667, 0.1667, 0.4814], ["C", 0.3333, 0.5, 0.4814], ["C", 0.5, 0.8333, 0.4814], ["C", 0.5, 0.3333, 0.4814], ["C", 0.6667, 0.6667, 0.4814], ["C", 0.8333, 0.0, 0.4814], ["C", 0.6667, 0.1667, 0.4814], ["C", 0.8333, 0.5, 0.4814], ["C", 0.0, 0.8333, 0.4814], ["C", 0.0, 0.3333, 0.4814], ["Si", 0.1667, 0.6667, 0.4396], ["Si", 0.3333, 0.0, 0.4396], ["Si", 0.1667, 0.1667, 0.4396], ["Si", 0.3333, 0.5, 0.4396], ["Si", 0.5, 0.8333, 0.4396], ["Si", 0.5, 0.3333, 0.4396], ["Si", 0.6667, 0.6667, 0.4396], ["Si", 0.8333, 0.0, 0.4396], ["Si", 0.6667, 0.1667, 0.4396], ["Si", 0.8333, 0.5, 0.4396], ["Si", 0.0, 0.8333, 0.4396], ["Si", 0.0, 0.3333, 0.4396], ["C", 1.0, 0.5, 0.4258], ["C", 0.1667, 0.8333, 0.4258], ["C", 0.0, 0.0, 0.4258], ["C", 0.1667, 0.3333, 0.4258], ["C", 0.3333, 0.6667, 0.4258], ["C", 0.3333, 0.1667, 0.4258], ["C", 0.5, 0.5, 0.4258], ["C", 0.6667, 0.8333, 0.4258], ["C", 0.5, 1.0, 0.4258], ["C", 0.6667, 0.3333, 0.4258], ["C", 0.8333, 0.6667, 0.4258], ["C", 0.8333, 0.1667, 0.4258], ["Si", 1.0, 0.5, 0.3838], ["Si", 0.1667, 0.8333, 0.3838], ["Si", 0.0, 0.0, 0.3838], ["Si", 0.1667, 0.3333, 0.3838], ["Si", 0.3333, 0.6667, 0.3838], ["Si", 0.3333, 0.1667, 0.3838], ["Si", 0.5, 0.5, 0.3838], ["Si", 0.6667, 0.8333, 0.3838], ["Si", 0.5, 1.0, 0.3838], ["Si", 0.6667, 0.3333, 0.3838], ["Si", 0.8333, 0.6667, 0.3838], ["Si", 0.8333, 0.1667, 0.3838], ["C", 0.1667, 0.6667, 0.3699], ["C", 0.3333, 0.0, 0.3699], ["C", 0.1667, 0.1667, 0.3699], ["C", 0.3333, 0.5, 0.3699], ["C", 0.5, 0.8333, 0.3699], ["C", 0.5, 0.3333, 0.3699], ["C", 0.6667, 0.6667, 0.3699], ["C", 0.8333, 0.0, 0.3699], ["C", 0.6667, 0.1667, 0.3699], ["C", 0.8333, 0.5, 0.3699], ["C", 0.0, 0.8333, 0.3699], ["C", 0.0, 0.3333, 0.3699], ["H", 0.1667, 0.6667, 0.3462], ["H", 0.3333, 0.0, 0.3462], ["H", 0.1667, 0.1667, 0.3462], ["H", 0.3333, 0.5, 0.3462], ["H", 0.5, 0.8333, 0.3462], ["H", 0.5, 0.3333, 0.3462], ["H", 0.6667, 0.6667, 0.3462], ["H", 0.8333, 0.0, 0.3462], ["H", 0.6667, 0.1667, 0.3462], ["H", 0.8333, 0.5, 0.3462], ["H", 0.0, 0.8333, 0.3462], ["H", 0.0, 0.3333, 0.3462], ["Si", 0.0015, 0.503, 0.9972], ["Si", 0.1713, 0.8342, 0.9996], ["Si", 0.0035, 0.0029, 0.0015], ["Si", 0.1702, 0.3386, 0.9993], ["Si", 0.336, 0.6727, 0.9996], ["Si", 0.3334, 0.169, 0.0009], ["Si", 0.5041, 0.5048, 0.9987], ["Si", 0.6765, 0.8378, 0.9994], ["Si", 0.5024, 0.005, 0.0002], ["Si", 0.6642, 0.3325, 0.9988], ["Si", 0.8376, 0.6704, 0.9987], ["Si", 0.8346, 0.1692, 0.9999], ["C", 0.1685, 0.668, 0.0138], ["C", 0.3352, 0.0021, 0.0141], ["C", 0.1688, 0.1712, 0.0141], ["C", 0.3369, 0.5049, 0.0129], ["C", 0.5057, 0.838, 0.0128], ["C", 0.5007, 0.3365, 0.0137], ["C", 0.6709, 0.6693, 0.0133], ["C", 0.8372, 0.0039, 0.0148], ["C", 0.6682, 0.1695, 0.0137], ["C", 0.8326, 0.5006, 0.0123], ["C", 0.004, 0.8349, 0.0135], ["C", 0.0022, 0.3364, 0.0129], ["Si", 0.1667, 0.6665, 0.0554], ["Si", 0.3336, 0.0, 0.0559], ["Si", 0.167, 0.1678, 0.0559], ["Si", 0.3338, 0.5009, 0.0552], ["Si", 0.5011, 0.8341, 0.0553], ["Si", 0.5004, 0.3343, 0.0555], ["Si", 0.6675, 0.6669, 0.0553], ["Si", 0.8338, 0.0006, 0.056], ["Si", 0.667, 0.1674, 0.0557], ["Si", 0.833, 0.5, 0.0548], ["Si", 0.0005, 0.833, 0.0556], ["Si", 0.0004, 0.3342, 0.0551], ["C", 0.1667, 0.5, 0.0696], ["C", 0.3333, 0.8333, 0.0696], ["C", 0.1667, 1.0, 0.0696], ["C", 0.3333, 0.3333, 0.0696], ["C", 0.5, 0.6667, 0.0696], ["C", 0.5, 0.1667, 0.0696], ["C", 0.6667, 0.5, 0.0696], ["C", 0.8333, 0.8333, 0.0696], ["C", 0.6667, 1.0, 0.0696], ["C", 0.8333, 0.3333, 0.0696], ["C", 0.0, 0.6667, 0.0696], ["C", 0.0, 0.1667, 0.0696], ["Si", 0.1667, 0.5, 0.1115], ["Si", 0.3333, 0.8333, 0.1115], ["Si", 0.1667, 1.0, 0.1115], ["Si", 0.3333, 0.3333, 0.1115], ["Si", 0.5, 0.6667, 0.1115], ["Si", 0.5, 0.1667, 0.1115], ["Si", 0.6667, 0.5, 0.1115], ["Si", 0.8333, 0.8333, 0.1115], ["Si", 0.6667, 1.0, 0.1115], ["Si", 0.8333, 0.3333, 0.1115], ["Si", 0.0, 0.6667, 0.1115], ["Si", 0.0, 0.1667, 0.1115], ["C", 0.1667, 0.6667, 0.1255], ["C", 0.3333, 0.0, 0.1255], ["C", 0.1667, 0.1667, 0.1255], ["C", 0.3333, 0.5, 0.1255], ["C", 0.5, 0.8333, 0.1255], ["C", 0.5, 0.3333, 0.1255], ["C", 0.6667, 0.6667, 0.1255], ["C", 0.8333, 0.0, 0.1255], ["C", 0.6667, 0.1667, 0.1255], ["C", 0.8333, 0.5, 0.1255], ["C", 0.0, 0.8333, 0.1255], ["C", 0.0, 0.3333, 0.1255], ["Si", 0.1667, 0.6667, 0.1673], ["Si", 0.3333, 0.0, 0.1673], ["Si", 0.1667, 0.1667, 0.1673], ["Si", 0.3333, 0.5, 0.1673], ["Si", 0.5, 0.8333, 0.1673], ["Si", 0.5, 0.3333, 0.1673], ["Si", 0.6667, 0.6667, 0.1673], ["Si", 0.8333, 0.0, 0.1673], ["Si", 0.6667, 0.1667, 0.1673], ["Si", 0.8333, 0.5, 0.1673], ["Si", 0.0, 0.8333, 0.1673], ["Si", 0.0, 0.3333, 0.1673], ["C", 1.0, 0.5, 0.1811], ["C", 0.1667, 0.8333, 0.1811], ["C", 0.0, 0.0, 0.1811], ["C", 0.1667, 0.3333, 0.1811], ["C", 0.3333, 0.6667, 0.1811], ["C", 0.3333, 0.1667, 0.1811], ["C", 0.5, 0.5, 0.1811], ["C", 0.6667, 0.8333, 0.1811], ["C", 0.5, 1.0, 0.1811], ["C", 0.6667, 0.3333, 0.1811], ["C", 0.8333, 0.6667, 0.1811], ["C", 0.8333, 0.1667, 0.1811], ["Si", 1.0, 0.5, 0.223], ["Si", 0.1667, 0.8333, 0.223], ["Si", 0.0, 0.0, 0.223], ["Si", 0.1667, 0.3333, 0.223], ["Si", 0.3333, 0.6667, 0.223], ["Si", 0.3333, 0.1667, 0.223], ["Si", 0.5, 0.5, 0.223], ["Si", 0.6667, 0.8333, 0.223], ["Si", 0.5, 1.0, 0.223], ["Si", 0.6667, 0.3333, 0.223], ["Si", 0.8333, 0.6667, 0.223], ["Si", 0.8333, 0.1667, 0.223], ["C", 0.1667, 0.6667, 0.237], ["C", 0.3333, 0.0, 0.237], ["C", 0.1667, 0.1667, 0.237], ["C", 0.3333, 0.5, 0.237], ["C", 0.5, 0.8333, 0.237], ["C", 0.5, 0.3333, 0.237], ["C", 0.6667, 0.6667, 0.237], ["C", 0.8333, 0.0, 0.237], ["C", 0.6667, 0.1667, 0.237], ["C", 0.8333, 0.5, 0.237], ["C", 0.0, 0.8333, 0.237], ["C", 0.0, 0.3333, 0.237], ["H", 0.1667, 0.6667, 0.2607], ["H", 0.3333, 0.0, 0.2607], ["H", 0.1667, 0.1667, 0.2607], ["H", 0.3333, 0.5, 0.2607], ["H", 0.5, 0.8333, 0.2607], ["H", 0.5, 0.3333, 0.2607], ["H", 0.6667, 0.6667, 0.2607], ["H", 0.8333, 0.0, 0.2607], ["H", 0.6667, 0.1667, 0.2607], ["H", 0.8333, 0.5, 0.2607], ["H", 0.0, 0.8333, 0.2607], ["H", 0.0, 0.3333, 0.2607], ["O", 0.8634, 0.8692, 0.8562], ["Mg", 0.3365, 0.5035, 0.6681], ["Mg", 0.2229, 0.8622, 0.8798], ["Ti", 0.4302, 0.6597, 0.7844], ["Mg", 0.8463, 0.5111, 0.667], ["O", 0.514, 0.9995, 0.6438], ["O", 0.4097, 0.3305, 0.814], ["O", 0.5397, 0.7792, 0.8588], ["Ti", 0.9871, 0.8324, 0.8328], ["O", 0.6088, 0.5516, 0.8696], ["O", 0.1641, 0.3335, 0.6441], ["Mg", 0.0001, 0.0032, 0.721], ["O", 0.9254, 0.8898, 0.798], ["O", 0.2149, 0.721, 0.8485], ["Ti", 0.1269, 0.939, 0.7713], ["Mg", 0.2754, 0.6316, 0.7258], ["Mg", 0.7224, 0.1733, 0.7894], ["O", 0.6665, 0.3366, 0.6439], ["O", 0.8288, 0.1607, 0.9636], ["Ti", 0.2429, 0.1797, 0.831], ["O", 0.81, 0.5706, 0.7793], ["O", 0.703, 0.8524, 0.9635], ["O", 0.6814, 0.0207, 0.6974], ["O", 0.3297, 0.1624, 0.9645], ["O", 0.5119, 0.6736, 0.6905], ["Mg", 0.0352, 0.0238, 0.883], ["O", 0.1013, 0.7979, 0.801], ["O", 0.3393, 0.6813, 0.9628], ["O", 0.1488, 0.969, 0.853], ["O", 0.852, 0.323, 0.6919], ["O", 0.121, 0.2048, 0.8087], ["Ti", 0.4797, 0.2316, 0.7892], ["O", 0.8623, 0.28, 0.7541], ["Mg", 0.2685, 0.3137, 0.7753], ["O", 0.619, 0.7144, 0.7964], ["O", 0.1679, 0.4773, 0.6944], ["O", 0.511, 0.8503, 0.9174], ["O", 0.8366, 0.0141, 0.7429], ["Ti", 0.4605, 0.172, 0.9384], ["Ti", 0.7821, 0.7184, 0.7744], ["Mg", 0.663, 0.4931, 0.9396], ["O", 0.4936, 0.3188, 0.9151], ["Ti", 0.5028, 0.3293, 0.6714], ["Mg", 0.4963, 0.4828, 0.7286], ["Mg", 0.0004, 0.6541, 0.9354], ["O", 0.5347, 0.0916, 0.7676], ["O", 0.993, 0.4813, 0.6435], ["O", 0.3012, 0.5647, 0.814], ["O", 0.0048, 0.007, 0.9651], ["Ti", 0.018, 0.3553, 0.6726], ["O", 0.3756, 0.5498, 0.8983], ["O", 0.1928, 0.7199, 0.9115], ["Ti", 0.1712, 0.6642, 0.8095], ["Ti", 0.4016, 0.9032, 0.7632], ["O", 0.6702, 0.8304, 0.6422], ["O", 0.8172, 0.5483, 0.9084], ["O", 0.2631, 0.9451, 0.7459], ["Mg", 0.9704, 0.4906, 0.7654], ["O", 0.3491, 0.1966, 0.643], ["O", 0.713, 0.7382, 0.9124], ["O", 0.4738, 0.7953, 0.746], ["O", 0.1791, 0.6414, 0.7626], ["Mg", 0.6653, 0.9932, 0.9441], ["Ti", 0.1586, 0.8305, 0.6848], ["Mg", 0.337, 0.5121, 0.9439], ["Mg", 0.8384, 0.6837, 0.7156], ["O", 0.1649, 0.0097, 0.6957], ["O", 0.9876, 0.6703, 0.694], ["O", 0.6744, 0.6696, 0.7403], ["O", 0.3439, 0.6622, 0.6426], ["O", 0.5022, 0.0122, 0.963], ["O", 0.8436, 0.6818, 0.9618], ["Ti", 0.7896, 0.6554, 0.8821], ["Mg", 0.8349, 0.004, 0.6653], ["O", 0.8073, 0.8305, 0.6918], ["O", 0.6667, 0.5177, 0.69], ["O", 0.4451, 0.3008, 0.7539], ["O", 0.8355, 0.17, 0.6434], ["O", 0.911, 0.0368, 0.9148], ["Ti", 0.8366, 0.1619, 0.7215], ["Mg", 0.0031, 0.1798, 0.9462], ["O", 0.5057, 0.5101, 0.9623], ["O", 0.0022, 0.0171, 0.6428], ["O", 0.3937, 0.8203, 0.7981], ["O", 0.2956, 0.0734, 0.7995], ["Mg", 0.8127, 0.4834, 0.8192], ["O", 0.5061, 0.5071, 0.6429], ["Ti", 0.5485, 0.7286, 0.8959], ["O", 0.9975, 0.4981, 0.8083], ["Mg", 0.7053, 0.876, 0.8303], ["O", 0.3595, 0.5104, 0.7556], ["O", 0.3019, 0.7987, 0.6968], ["O", 0.9594, 0.8228, 0.7464], ["Mg", 0.6584, 0.1621, 0.6694], ["O", 0.1672, 0.8358, 0.6441], ["Mg", 0.3402, 0.1405, 0.7229], ["Ti", 0.8809, 0.8703, 0.9357], ["O", 0.9869, 0.1699, 0.6946], ["O", 0.3646, 0.0057, 0.9136], ["O", 0.1747, 0.341, 0.9625], ["Mg", 0.3291, 0.628, 0.8561], ["O", 0.8115, 0.6569, 0.6426], ["O", 0.5103, 0.1972, 0.6933], ["O", 0.7761, 0.0512, 0.808], ["O", 0.1834, 0.8298, 0.9633], ["Mg", 0.1711, 0.1584, 0.6669], ["Mg", 0.4606, 0.8278, 0.6693], ["Mg", 0.653, 0.8387, 0.7229], ["O", 0.9961, 0.8413, 0.9095], ["Mg", 0.4207, 0.3903, 0.8839], ["O", 0.2313, 0.2313, 0.8694], ["Mg", 0.94, 0.0799, 0.7854], ["Ti", 0.6676, 0.6811, 0.6685], ["O", 0.8939, 0.6466, 0.8467], ["Ti", 0.3272, 0.8317, 0.9368], ["O", 0.6389, 0.3176, 0.9624], ["O", 0.1331, 0.1104, 0.7554], ["O", 0.3625, 0.3427, 0.6933], ["O", 0.6545, 0.2961, 0.8078], ["O", 0.0015, 0.5115, 0.962]]}, "structure_after_r2scan": {"lattice_angstrom": [[9.228, 5.328, 0.0], [-9.228, 5.328, 0.0], [0.0, 0.0, 45.156]], "sites_fractional": [["Si", 0.9999, 0.4967, 0.6072], ["Si", 0.1654, 0.8321, 0.6079], ["Si", 0.9999, 0.0002, 0.6075], ["Si", 0.1647, 0.3306, 0.607], ["Si", 0.3333, 0.6648, 0.6073], ["Si", 0.3355, 0.1689, 0.6069], ["Si", 0.4997, 0.4998, 0.606], ["Si", 0.6652, 0.8318, 0.6055], ["Si", 0.5005, 0.9981, 0.608], ["Si", 0.6664, 0.3327, 0.6069], ["Si", 0.8303, 0.6659, 0.6067], ["Si", 0.833, 0.1659, 0.607], ["C", 0.1658, 0.6654, 0.5939], ["C", 0.3334, 0.9997, 0.5943], ["C", 0.1673, 0.166, 0.5933], ["C", 0.3316, 0.4973, 0.5932], ["C", 0.4988, 0.8322, 0.5929], ["C", 0.5015, 0.334, 0.5928], ["C", 0.6652, 0.6658, 0.5922], ["C", 0.8327, 0.9994, 0.593], ["C", 0.6663, 0.1663, 0.5935], ["C", 0.8339, 0.4996, 0.5936], ["C", 0.999, 0.8325, 0.5938], ["C", 0.9998, 0.3315, 0.593], ["Si", 0.1664, 0.6664, 0.5516], ["Si", 0.3333, 0.9998, 0.5517], ["Si", 0.1667, 0.1665, 0.5513], ["Si", 0.3328, 0.4993, 0.5512], ["Si", 0.4996, 0.8332, 0.5512], ["Si", 0.5003, 0.3334, 0.551], ["Si", 0.6663, 0.6665, 0.5507], ["Si", 0.8332, 1.0, 0.5512], ["Si", 0.6665, 0.1664, 0.5514], ["Si", 0.8336, 0.4999, 0.5514], ["Si", 0.9998, 0.8332, 0.5516], ["Si", 0.0, 0.3329, 0.5512], ["C", 0.1667, 0.5, 0.5373], ["C", 0.3333, 0.8333, 0.5373], ["C", 0.1667, 1.0, 0.5373], ["C", 0.3333, 0.3333, 0.5373], ["C", 0.5, 0.6667, 0.5373], ["C", 0.5, 0.1667, 0.5373], ["C", 0.6667, 0.5, 0.5373], ["C", 0.8333, 0.8333, 0.5373], ["C", 0.6667, 1.0, 0.5373], ["C", 0.8333, 0.3333, 0.5373], ["C", 0.0, 0.6667, 0.5373], ["C", 0.0, 0.1667, 0.5373], ["Si", 0.1667, 0.5, 0.4954], ["Si", 0.3333, 0.8333, 0.4954], ["Si", 0.1667, 1.0, 0.4954], ["Si", 0.3333, 0.3333, 0.4954], ["Si", 0.5, 0.6667, 0.4954], ["Si", 0.5, 0.1667, 0.4954], ["Si", 0.6667, 0.5, 0.4954], ["Si", 0.8333, 0.8333, 0.4954], ["Si", 0.6667, 1.0, 0.4954], ["Si", 0.8333, 0.3333, 0.4954], ["Si", 0.0, 0.6667, 0.4954], ["Si", 0.0, 0.1667, 0.4954], ["C", 0.1667, 0.6667, 0.4814], ["C", 0.3333, 0.0, 0.4814], ["C", 0.1667, 0.1667, 0.4814], ["C", 0.3333, 0.5, 0.4814], ["C", 0.5, 0.8333, 0.4814], ["C", 0.5, 0.3333, 0.4814], ["C", 0.6667, 0.6667, 0.4814], ["C", 0.8333, 0.0, 0.4814], ["C", 0.6667, 0.1667, 0.4814], ["C", 0.8333, 0.5, 0.4814], ["C", 0.0, 0.8333, 0.4814], ["C", 0.0, 0.3333, 0.4814], ["Si", 0.1667, 0.6667, 0.4396], ["Si", 0.3333, 0.0, 0.4396], ["Si", 0.1667, 0.1667, 0.4396], ["Si", 0.3333, 0.5, 0.4396], ["Si", 0.5, 0.8333, 0.4396], ["Si", 0.5, 0.3333, 0.4396], ["Si", 0.6667, 0.6667, 0.4396], ["Si", 0.8333, 0.0, 0.4396], ["Si", 0.6667, 0.1667, 0.4396], ["Si", 0.8333, 0.5, 0.4396], ["Si", 0.0, 0.8333, 0.4396], ["Si", 0.0, 0.3333, 0.4396], ["C", 1.0, 0.5, 0.4258], ["C", 0.1667, 0.8333, 0.4258], ["C", 0.0, 0.0, 0.4258], ["C", 0.1667, 0.3333, 0.4258], ["C", 0.3333, 0.6667, 0.4258], ["C", 0.3333, 0.1667, 0.4258], ["C", 0.5, 0.5, 0.4258], ["C", 0.6667, 0.8333, 0.4258], ["C", 0.5, 1.0, 0.4258], ["C", 0.6667, 0.3333, 0.4258], ["C", 0.8333, 0.6667, 0.4258], ["C", 0.8333, 0.1667, 0.4258], ["Si", 1.0, 0.5, 0.3838], ["Si", 0.1667, 0.8333, 0.3838], ["Si", 0.0, 0.0, 0.3838], ["Si", 0.1667, 0.3333, 0.3838], ["Si", 0.3333, 0.6667, 0.3838], ["Si", 0.3333, 0.1667, 0.3838], ["Si", 0.5, 0.5, 0.3838], ["Si", 0.6667, 0.8333, 0.3838], ["Si", 0.5, 1.0, 0.3838], ["Si", 0.6667, 0.3333, 0.3838], ["Si", 0.8333, 0.6667, 0.3838], ["Si", 0.8333, 0.1667, 0.3838], ["C", 0.1667, 0.6667, 0.3699], ["C", 0.3333, 0.0, 0.3699], ["C", 0.1667, 0.1667, 0.3699], ["C", 0.3333, 0.5, 0.3699], ["C", 0.5, 0.8333, 0.3699], ["C", 0.5, 0.3333, 0.3699], ["C", 0.6667, 0.6667, 0.3699], ["C", 0.8333, 0.0, 0.3699], ["C", 0.6667, 0.1667, 0.3699], ["C", 0.8333, 0.5, 0.3699], ["C", 0.0, 0.8333, 0.3699], ["C", 0.0, 0.3333, 0.3699], ["H", 0.1667, 0.6667, 0.3462], ["H", 0.3333, 0.0, 0.3462], ["H", 0.1667, 0.1667, 0.3462], ["H", 0.3333, 0.5, 0.3462], ["H", 0.5, 0.8333, 0.3462], ["H", 0.5, 0.3333, 0.3462], ["H", 0.6667, 0.6667, 0.3462], ["H", 0.8333, 0.0, 0.3462], ["H", 0.6667, 0.1667, 0.3462], ["H", 0.8333, 0.5, 0.3462], ["H", 0.0, 0.8333, 0.3462], ["H", 0.0, 0.3333, 0.3462], ["Si", 0.9986, 0.5006, 0.9975], ["Si", 0.1689, 0.8321, 0.0002], ["Si", 0.0003, 0.9995, 0.0016], ["Si", 0.1663, 0.3347, 0.9994], ["Si", 0.333, 0.6698, 0.9998], ["Si", 0.331, 0.166, 0.0012], ["Si", 0.5006, 0.5016, 0.9991], ["Si", 0.6727, 0.8347, 0.9998], ["Si", 0.5001, 0.0021, 0.0005], ["Si", 0.6616, 0.3294, 0.9993], ["Si", 0.8341, 0.6674, 0.9993], ["Si", 0.8322, 0.1669, 0.0001], ["C", 0.1661, 0.6658, 0.014], ["C", 0.3333, 0.0001, 0.0142], ["C", 0.1661, 0.168, 0.014], ["C", 0.3336, 0.5019, 0.0129], ["C", 0.5029, 0.8352, 0.0129], ["C", 0.4982, 0.3339, 0.0138], ["C", 0.6678, 0.6667, 0.0135], ["C", 0.8346, 0.0014, 0.0148], ["C", 0.6661, 0.167, 0.0139], ["C", 0.8303, 0.4984, 0.0125], ["C", 0.0015, 0.8325, 0.0136], ["C", 0.9996, 0.3343, 0.013], ["Si", 0.1663, 0.666, 0.0555], ["Si", 0.3333, 0.9997, 0.0559], ["Si", 0.1664, 0.1672, 0.0559], ["Si", 0.3331, 0.5002, 0.0553], ["Si", 0.5007, 0.8337, 0.0553], ["Si", 0.4999, 0.3338, 0.0556], ["Si", 0.6669, 0.6664, 0.0554], ["Si", 0.8334, 0.0002, 0.056], ["Si", 0.6666, 0.1668, 0.0557], ["Si", 0.8325, 0.4995, 0.0549], ["Si", 0.0001, 0.8326, 0.0556], ["Si", 1.0, 0.3337, 0.0551], ["C", 0.1667, 0.5, 0.0696], ["C", 0.3333, 0.8333, 0.0696], ["C", 0.1667, 1.0, 0.0696], ["C", 0.3333, 0.3333, 0.0696], ["C", 0.5, 0.6667, 0.0696], ["C", 0.5, 0.1667, 0.0696], ["C", 0.6667, 0.5, 0.0696], ["C", 0.8333, 0.8333, 0.0696], ["C", 0.6667, 1.0, 0.0696], ["C", 0.8333, 0.3333, 0.0696], ["C", 0.0, 0.6667, 0.0696], ["C", 0.0, 0.1667, 0.0696], ["Si", 0.1667, 0.5, 0.1115], ["Si", 0.3333, 0.8333, 0.1115], ["Si", 0.1667, 1.0, 0.1115], ["Si", 0.3333, 0.3333, 0.1115], ["Si", 0.5, 0.6667, 0.1115], ["Si", 0.5, 0.1667, 0.1115], ["Si", 0.6667, 0.5, 0.1115], ["Si", 0.8333, 0.8333, 0.1115], ["Si", 0.6667, 1.0, 0.1115], ["Si", 0.8333, 0.3333, 0.1115], ["Si", 0.0, 0.6667, 0.1115], ["Si", 0.0, 0.1667, 0.1115], ["C", 0.1667, 0.6667, 0.1255], ["C", 0.3333, 0.0, 0.1255], ["C", 0.1667, 0.1667, 0.1255], ["C", 0.3333, 0.5, 0.1255], ["C", 0.5, 0.8333, 0.1255], ["C", 0.5, 0.3333, 0.1255], ["C", 0.6667, 0.6667, 0.1255], ["C", 0.8333, 0.0, 0.1255], ["C", 0.6667, 0.1667, 0.1255], ["C", 0.8333, 0.5, 0.1255], ["C", 0.0, 0.8333, 0.1255], ["C", 0.0, 0.3333, 0.1255], ["Si", 0.1667, 0.6667, 0.1673], ["Si", 0.3333, 0.0, 0.1673], ["Si", 0.1667, 0.1667, 0.1673], ["Si", 0.3333, 0.5, 0.1673], ["Si", 0.5, 0.8333, 0.1673], ["Si", 0.5, 0.3333, 0.1673], ["Si", 0.6667, 0.6667, 0.1673], ["Si", 0.8333, 0.0, 0.1673], ["Si", 0.6667, 0.1667, 0.1673], ["Si", 0.8333, 0.5, 0.1673], ["Si", 0.0, 0.8333, 0.1673], ["Si", 0.0, 0.3333, 0.1673], ["C", 1.0, 0.5, 0.1811], ["C", 0.1667, 0.8333, 0.1811], ["C", 0.0, 0.0, 0.1811], ["C", 0.1667, 0.3333, 0.1811], ["C", 0.3333, 0.6667, 0.1811], ["C", 0.3333, 0.1667, 0.1811], ["C", 0.5, 0.5, 0.1811], ["C", 0.6667, 0.8333, 0.1811], ["C", 0.5, 1.0, 0.1811], ["C", 0.6667, 0.3333, 0.1811], ["C", 0.8333, 0.6667, 0.1811], ["C", 0.8333, 0.1667, 0.1811], ["Si", 1.0, 0.5, 0.223], ["Si", 0.1667, 0.8333, 0.223], ["Si", 0.0, 0.0, 0.223], ["Si", 0.1667, 0.3333, 0.223], ["Si", 0.3333, 0.6667, 0.223], ["Si", 0.3333, 0.1667, 0.223], ["Si", 0.5, 0.5, 0.223], ["Si", 0.6667, 0.8333, 0.223], ["Si", 0.5, 1.0, 0.223], ["Si", 0.6667, 0.3333, 0.223], ["Si", 0.8333, 0.6667, 0.223], ["Si", 0.8333, 0.1667, 0.223], ["C", 0.1667, 0.6667, 0.237], ["C", 0.3333, 0.0, 0.237], ["C", 0.1667, 0.1667, 0.237], ["C", 0.3333, 0.5, 0.237], ["C", 0.5, 0.8333, 0.237], ["C", 0.5, 0.3333, 0.237], ["C", 0.6667, 0.6667, 0.237], ["C", 0.8333, 0.0, 0.237], ["C", 0.6667, 0.1667, 0.237], ["C", 0.8333, 0.5, 0.237], ["C", 0.0, 0.8333, 0.237], ["C", 0.0, 0.3333, 0.237], ["H", 0.1667, 0.6667, 0.2607], ["H", 0.3333, 0.0, 0.2607], ["H", 0.1667, 0.1667, 0.2607], ["H", 0.3333, 0.5, 0.2607], ["H", 0.5, 0.8333, 0.2607], ["H", 0.5, 0.3333, 0.2607], ["H", 0.6667, 0.6667, 0.2607], ["H", 0.8333, 0.0, 0.2607], ["H", 0.6667, 0.1667, 0.2607], ["H", 0.8333, 0.5, 0.2607], ["H", 0.0, 0.8333, 0.2607], ["H", 0.0, 0.3333, 0.2607], ["O", 0.8499, 0.8473, 0.857], ["Mg", 0.3316, 0.499, 0.6675], ["Mg", 0.2215, 0.8524, 0.8795], ["Ti", 0.4196, 0.6414, 0.7841], ["Mg", 0.8407, 0.506, 0.6665], ["O", 0.5109, 0.9959, 0.6439], ["O", 0.3981, 0.3126, 0.8134], ["O", 0.5314, 0.7655, 0.859], ["Ti", 0.9749, 0.8123, 0.8333], ["O", 0.5998, 0.5235, 0.8678], ["O", 0.1602, 0.3287, 0.6444], ["Mg", 0.9891, 0.989, 0.7214], ["O", 0.909, 0.8677, 0.7989], ["O", 0.2081, 0.7063, 0.8483], ["Ti", 0.1138, 0.9212, 0.7719], ["Mg", 0.2635, 0.6212, 0.7251], ["Mg", 0.7103, 0.1534, 0.7885], ["O", 0.6632, 0.3325, 0.644], ["O", 0.8256, 0.1563, 0.9639], ["Ti", 0.2335, 0.1625, 0.8319], ["O", 0.7966, 0.551, 0.7798], ["O", 0.6964, 0.8459, 0.9637], ["O", 0.6729, 0.0109, 0.6971], ["O", 0.3257, 0.1563, 0.9647], ["O", 0.5062, 0.668, 0.6903], ["Mg", 0.0181, 0.0025, 0.8839], ["O", 0.089, 0.7801, 0.8014], ["O", 0.3361, 0.6774, 0.963], ["O", 0.136, 0.9508, 0.8537], ["O", 0.8461, 0.3142, 0.6922], ["O", 0.1076, 0.1845, 0.8107], ["Ti", 0.4675, 0.2132, 0.7894], ["O", 0.8511, 0.2659, 0.7539], ["Mg", 0.2553, 0.2932, 0.776], ["O", 0.6065, 0.6959, 0.7968], ["O", 0.1612, 0.4696, 0.6941], ["O", 0.508, 0.8474, 0.9175], ["O", 0.8238, 0.0002, 0.7429], ["Ti", 0.4573, 0.1658, 0.939], ["Ti", 0.7696, 0.6995, 0.7746], ["Mg", 0.6551, 0.4858, 0.9401], ["O", 0.4896, 0.3126, 0.9158], ["Ti", 0.4979, 0.323, 0.671], ["Mg", 0.4827, 0.4643, 0.7288], ["Mg", 0.994, 0.6489, 0.9354], ["O", 0.5218, 0.0723, 0.7668], ["O", 0.9891, 0.4777, 0.6438], ["O", 0.2901, 0.5475, 0.8139], ["O", 0.998, 0.9997, 0.9651], ["Ti", 0.0109, 0.3479, 0.6721], ["O", 0.3706, 0.5406, 0.8989], ["O", 0.1874, 0.7132, 0.9117], ["Ti", 0.1605, 0.6458, 0.8094], ["Ti", 0.3893, 0.8835, 0.7632], ["O", 0.6685, 0.8268, 0.6424], ["O", 0.8093, 0.5369, 0.909], ["O", 0.2502, 0.9284, 0.7468], ["Mg", 0.9571, 0.4758, 0.7653], ["O", 0.3447, 0.1907, 0.6433], ["O", 0.6991, 0.7185, 0.912], ["O", 0.4624, 0.776, 0.746], ["O", 0.1682, 0.6252, 0.7627], ["Mg", 0.6646, 0.9903, 0.9439], ["Ti", 0.1511, 0.8226, 0.6844], ["Mg", 0.3314, 0.5058, 0.9445], ["Mg", 0.8283, 0.6715, 0.7154], ["O", 0.1603, 0.0012, 0.6967], ["O", 0.9819, 0.6625, 0.6944], ["O", 0.6615, 0.6518, 0.7406], ["O", 0.3402, 0.66, 0.6429], ["O", 0.4985, 0.0067, 0.9632], ["O", 0.8374, 0.6777, 0.9623], ["Ti", 0.7747, 0.635, 0.8816], ["Mg", 0.8321, 0.9975, 0.6651], ["O", 0.8014, 0.8221, 0.6925], ["O", 0.6622, 0.5106, 0.6898], ["O", 0.4286, 0.2786, 0.7539], ["O", 0.8348, 0.1666, 0.6437], ["O", 0.894, 0.0233, 0.9151], ["Ti", 0.828, 0.1497, 0.721], ["Mg", 0.9971, 0.1717, 0.9458], ["O", 0.5009, 0.5058, 0.9628], ["O", 0.0007, 0.0125, 0.6433], ["O", 0.3834, 0.8029, 0.7981], ["O", 0.2855, 0.0547, 0.8004], ["Mg", 0.7995, 0.4629, 0.8196], ["O", 0.503, 0.5032, 0.643], ["Ti", 0.5399, 0.7226, 0.8969], ["O", 0.9861, 0.4804, 0.8083], ["Mg", 0.6946, 0.8578, 0.8302], ["O", 0.3479, 0.4903, 0.7563], ["O", 0.2962, 0.7955, 0.6975], ["O", 0.9458, 0.8059, 0.747], ["Mg", 0.6563, 0.1578, 0.6688], ["O", 0.1632, 0.8307, 0.6442], ["Mg", 0.3425, 0.1196, 0.7225], ["Ti", 0.8682, 0.8579, 0.937], ["O", 0.9808, 0.1595, 0.6952], ["O", 0.3603, 0.9986, 0.914], ["O", 0.1686, 0.3342, 0.9626], ["Mg", 0.3234, 0.6141, 0.8558], ["O", 0.8088, 0.6541, 0.6428], ["O", 0.5089, 0.1931, 0.6933], ["O", 0.764, 0.0325, 0.8079], ["O", 0.1806, 0.827, 0.9637], ["Mg", 0.1679, 0.1535, 0.6674], ["Mg", 0.4564, 0.8249, 0.6694], ["Mg", 0.6434, 0.8249, 0.7225], ["O", 0.9863, 0.832, 0.9112], ["Mg", 0.413, 0.3775, 0.8845], ["O", 0.2254, 0.2155, 0.8701], ["Mg", 0.9284, 0.0597, 0.7858], ["Ti", 0.6619, 0.6744, 0.6681], ["O", 0.8856, 0.6278, 0.8471], ["Ti", 0.3203, 0.8265, 0.9375], ["O", 0.6339, 0.3119, 0.9629], ["O", 0.1115, 0.0895, 0.7578], ["O", 0.3581, 0.3382, 0.6929], ["O", 0.6411, 0.2739, 0.8081], ["O", 0.997, 0.509, 0.9623]]}, "definitions": "The barrier for holes is the channel's valence edge less the insulator's, and that for electrons is the insulator's conduction edge less the channel's. By our own rule, the glass's valence edge passes over one filled level for every 20 anions, which in oxides usually puts it 0.2 to 0.7 eV under the highest, and with nitrogen can put it further. Its conduction edge passes over up to as many empty levels that are spread over fewer than ten atoms.", "run_times": ["r²SCAN and HSE06 on the channel's crystal (8 atoms): 8 s on 16 vCPUs (Intel Xeon).", "melt, quench and vibrations of the glass with PET-MAD, 6 runs (120 atoms): 4,976 to 8,808 s each on 4 vCPUs (AMD EPYC).", "r²SCAN relaxation of the glass in the DFT code, 6 runs (120 atoms): 245 to 860 s each on 16 vCPUs (AMD EPYC, Intel Xeon).", "levels of the glass in the DFT code, once with HSE06 and twice with dielectric-dependent PBE0, 6 runs (120 atoms): 356 to 1,437 s each on 16 vCPUs (AMD EPYC, Intel Xeon).", "melt and quench of the insulator on the channel with PET-MAD, 10 runs (288 atoms): 766 to 1,817 s each on 16 vCPUs (AMD EPYC, Intel Xeon).", "r²SCAN relaxation of the stack in the DFT code, 10 runs (384 atoms): 194 to 613 s each on 16 vCPUs (AMD EPYC, Intel Xeon)."]}